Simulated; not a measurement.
{"formula": "Sn2O(C4O4)·H2O", "space_group": "C2/m", "property": "band gap under pressure", "method": {"name": "r²SCAN+rVV10, from cells of slightly less and more volume with the shape and atoms relaxed, at 0 K", "program": "dft", "known_error": "In our tests of r²SCAN on nine mostly stiff crystals without moments, the gap's dE/d ln V was on average 1.0 eV from the measured one and its dE/dP 7 meV per GPa, though a soft crystal's error per GPa can be many times that."}, "notes": ["Its molecules, chains or layers are only weakly bound to one another, so the modulus, and any slope per GPa, is rough.", "The slopes leave out spin–orbit coupling, which can change them.", "The remaining notes are on the crystal's structure and ground state.", "The gap in r²SCAN+rVV10 is typically 20 to 30% too narrow, by our tests."], "structure": {"cell": {"a": 12.431, "b": 7.805, "c": 8.211, "beta": 120.61}, "sites": [["Sn", "4g", 0, 0.2129, 0], ["Sn", "4i", 0.3091, 0, 0.1587], ["H", "8j", 0.1193, 0.3966, 0.46], ["C", "8j", 0.1163, 0.0936, 0.4726], ["C", "8j", 0.1834, 0.0935, 0.6798], ["O", "4i", 0.1179, 0, 0.0463], ["O", "4i", 0.3448, 0, 0.4594], ["O", "8j", 0.0755, 0.2088, 0.3491], ["O", "8j", 0.2264, 0.2039, 0.8085]], "relaxed_in": "r²SCAN+rVV10", "starting_structure": "a measured one from the Crystallography Open Database"}, "values": {"gap_slope_with_pressure_meV_per_GPa": -120, "gap_slope_with_log_volume_eV": 3.41, "least_direct_gap_slope_with_log_volume_eV": 3.8, "hydrostatic_bulk_modulus_GPa": 28.5}, "ground_state": {"method": "r²SCAN+rVV10", "program": "dft", "energy_above_hull_meV_per_atom": 324, "band_gap_eV": 2.32, "band_gap_with_spin_orbit_eV": 2.32, "magnetic_order": "none"}, "notes_on_the_results": {"notes": ["With 2% less and more volume (steps of 0.02 in ln V), and the shape and atoms relaxed, the pressure changes by +0.62 and −0.52 GPa, which is a bulk modulus of 28.5 GPa. Each 1% of volume changes a by 0.75%, b by 0.15% and c by 0.39%, and the angles too.", "The r²SCAN+rVV10 gap changes by −69 meV when squeezed and by +67 meV when stretched, so dE/d ln V is 3.41 eV and dE/dP is −119.5 meV per GPa.", "The least direct gap changes by −77 meV when squeezed and by +75 meV when stretched, so its dE/d ln V is 3.80 eV and its dE/dP is −133.4 meV per GPa."]}, "run_times": {"this_property": ["r²SCAN+rVV10 relaxation in a fixed cell, 7 runs (28 atoms, 5×5×5 k-mesh): from 24 s (1 step) to 77 s (7 steps) on 16 vCPUs (Intel Xeon), summing to 5.2 min.", "r²SCAN+rVV10 single point with band energies, 3 runs (28 atoms, bands at 51 k-points): from 10 s (3×3×3 k-mesh) to 16 s (36 k-points) on 16 vCPUs (Intel Xeon), summing to 40 s.", "Together these used 93 vCPU-minutes."]}}